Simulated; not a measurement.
{"formula": "Na2FeTeO6", "space_group": "R3", "property": "effective masses", "method": {"name": "r²SCAN+U without spin–orbit coupling or phonons, as the bare bands' conductivity masses, averaged over each edge's carriers at 300 K", "program": "The DFT code and BoltzTraP2 26.3.1"}, "notes": ["A carrier's mass is the harmonic mean over directions.", "The distance to the next band is the least at one k-point, among the states within 0.1 eV of the edge.", "The masses are averaged over magnetic domains.", "A density-of-states mass is that of one band with both spins which would hold as many carriers.", "The moments are held in their order, which a real crystal may have lost at 300 K. Another order, even of nearly the same energy, can halve or double a heavy mass.", "Values are capped at 50 mₑ. A heavier mass is only rough, and the interpolation's noise can make it far too light.", "These masses can depend strongly on the U, and with the same U two codes differed by a quarter in one of our tests. Real carriers in such a crystal may hop as small polarons, which are left out.", "Coordinates of k are in the reciprocal axes of the conventional cell.", "The remaining notes are on the crystal's structure and ground state.", "In our tests on oxides, the gap in r²SCAN with a U missed measured ones by 0.5 eV on average, and was about as often too wide as too narrow.", "r²SCAN+U can choose the wrong magnetic order, or give one to a crystal that really has none."], "caution": "Some of these results are doubtful; see the notes after them.", "values": {"electron_mass_mₑ": 3.5, "electron_masses_by_direction_mₑ": {"in the ab plane": 2.4, "along c": 31}, "electron_density_of_states_mass_mₑ": 2.8, "effective_density_of_conduction_states_at_300_K_per_cm3": 1.2e+20, "conduction_bottom_at": "zone-boundary point k = (0, 0.5, 1)", "distance_to_the_next_conduction_band_of_its_spin_eV": 3.69, "distance_to_the_conduction_bottom_of_the_other_spin_eV": 1.27, "hole_mass_mₑ": 5.8, "hole_masses_by_direction_mₑ": {"in the ab plane": 3.9, "along c": "over 50"}, "hole_density_of_states_mass_mₑ": 6.4, "effective_density_of_valence_states_at_300_K_per_cm3": 4.1e+20, "valence_top_at": "Γ", "distance_to_the_next_valence_band_of_its_spin_eV": 0.93, "distance_to_the_valence_top_of_the_other_spin_eV": 0.94}, "structure": {"cell": {"a": 5.182, "c": 15.808}, "sites": [["Na", "3a", 0, 0, 0], ["Na", "3a", 0, 0, 0.2803], ["Fe", "3a", 0, 0, 0.4772], ["Te", "3a", 0, 0, 0.8002], ["O", "9b", 0.0041, 0.3894, 0.0683], ["O", "9b", 0.0573, 0.712, 0.5402]], "relaxed_in": "r²SCAN+U (U = 2.5 eV on Fe)", "starting_structure": "a calculated one, made by putting other elements into a structure from the Materials Project or the Crystallography Open Database and relaxing it with the learned potential PET-OMat"}, "ground_state": {"method": "r²SCAN+U", "program": "dft", "energy_above_hull_meV_per_atom": 16, "magnetic_order": "ferromagnetic", "kind_of_order_is_decided_in_this_method": false}, "notes_on_the_results": {"notes": ["Holes, whose edge lies at Γ: 3.89 mₑ in the ab plane and 450 along c, with a harmonic mean of 5.81. Their density-of-states mass, that of one band with both spins which would hold as many carriers as all their valleys do, is 6.44 mₑ. At the edge's own wavevector, the next band of its spin lies 1.16 eV lower. Among the states within 0.1 eV of the edge, that vertical distance falls to about 0.93 eV. The other spin's edge lies about 0.94 eV lower.", "The gap of these bands, 0.46 eV, is well under HSE06's, 1.55, but HSE06 can overstate the gaps of such compounds, so either may be the nearer.", "The real crystal may be a metal, without these band edges.", "The remaining notes are on the crystal's structure and ground state.", "The magnetic order is undecided, since the lowest states are too close to rank with confidence.", "A distortion to a lower symmetry strains the crystal by up to 2.5% and shifts atoms by up to 0.08 Å, which is averaged out in the structure that is given."], "on_the_method": {"known_error": "We have no test on magnets or on bands as narrow as its electrons' and holes', whose masses depend strongly on the functional and the U, and whose real carriers often hop as small polarons."}}, "run_times": {"this_property": ["r²SCAN+U single point with band energies, 5 runs (10 atoms, 336 k-points, spin-polarised): from 30 s (bands at 1 k-point) to 66 s (bands at 320 k-points) on 16 vCPUs (Intel Xeon), summing to 3.8 min.", "BoltzTraP2, band interpolation and Boltzmann transport (10 atoms, 2 bands, 491 irreducible k-points): 4 s on 4 vCPUs (Intel Xeon).", "Together these used 61 vCPU-minutes."]}}